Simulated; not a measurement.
{"series": "Binding of L, with a charge of −4, to give Mn(II) with 1 × L, at a net charge of −2", "what_changes": "the ligand L", "about": "These values are gathered from the members' own records, and the series may have further members that aren't given here. A pair of members is compared in the methods that have both. The methods disagree on it if two put it in opposite orders, each by more than any stated margin, and it's otherwise too close to tell if one is within that margin. Signs are counted likewise. A percentage is null where the mean size is within the margin. Agreement between methods doesn't show that they're right.", "quantities": [{"quantity": "log₁₀ K of binding, with 12 outer waters", "methods_and_checks": ["Single points in def2-TZVPD and SMD water, with any CCSD(T) in a local approximation (DLPNO) and near its basis limit, on B3LYP-D4's structures and vibrations of the lowest forms that a learned potential proposed, at 25 °C. Any CCSD(T) has ωB97M-V's outer waters. All methods share their arrangements, which scatter by about 6 kJ/mol a solute, so small differences between members may be chance. Against 553 binding constants that were measured, or follow from measured constants, ωB97M-V's values with 12 outer waters were 2.5 powers of ten off on average (50% of their mean size), with a mean error of +1.8. The other methods' average misses were: PBE0-D3(BJ) 3.3, r²SCAN-D4 2.9, CCSD(T) 2.5 (on 131). Between like-charged cases that differ only in the ion or the ligand, the 2741 changes were off by 67% of their measured mean size, and 92% of the 1754 of a power of ten or more had the right sign. Within one oxidation state, the 2708 changes were off by 67% of their measured mean size, and 92% of the 1736 of a power of ten or more had the right sign. The check of ωB97M-V, whose marks were 2 powers of ten, 50% and 85%, was missed."], "members": [{"member": "1-hydroxyethane-1,1-diphosphonate, as C₂H₄O₇P₂⁴⁻", "note": "[Mn(H₂O)₆]²⁺ + C₂H₄O₇P₂⁴⁻ ⇌ [Mn(C₂H₄O₇P₂)(H₂O)₄]²⁻ + 2 H₂O.", "ωB97M-V": 14.3, "PBE0-D3(BJ)": 15.9, "r²SCAN-D4": 15.4}, {"member": "ethylenediaminetetraacetate, as C₁₀H₁₂N₂O₈⁴⁻", "note": "[Mn(H₂O)₆]²⁺ + C₁₀H₁₂N₂O₈⁴⁻ ⇌ [Mn(C₁₀H₁₂N₂O₈)(H₂O)]²⁻ + 5 H₂O.", "ωB97M-V": 29.8, "PBE0-D3(BJ)": 31.0, "r²SCAN-D4": 31.1}], "agreement": {"margin": 0.5, "all methods": {"on_each_member's_sign": {"agree": 2, "disagree": 0}, "on_each_pair's_order": {"agree": 1, "disagree": 0}}, "PBE0-D3(BJ) against ωB97M-V": {"on_each_member's_sign": {"agree": 2, "disagree": 0}, "on_each_pair's_order": {"agree": 1, "disagree": 0}, "mean_difference": 1.4, "mean_absolute_difference_as_percent_of_the_mean_size": 6.3, "mean_absolute_difference_in_changes_between_members_as_percent_of_their_mean_size": 2.6}, "r²SCAN-D4 against ωB97M-V": {"on_each_member's_sign": {"agree": 2, "disagree": 0}, "on_each_pair's_order": {"agree": 1, "disagree": 0}, "mean_difference": 1.2, "mean_absolute_difference_as_percent_of_the_mean_size": 5.4, "mean_absolute_difference_in_changes_between_members_as_percent_of_their_mean_size": 1.3}}}, {"quantity": "log₁₀ K of binding, with no outer waters", "methods_and_checks": ["Single points in def2-TZVPD and SMD water, with any CCSD(T) in a local approximation (DLPNO) and near its basis limit, on B3LYP-D4's structures and vibrations of the lowest forms that a learned potential proposed, at 25 °C. Each species' form was chosen by ωB97M-V, allowing for outer waters, and so needn't be its lowest without them, or in another method. Against 553 binding constants that were measured, or follow from measured constants, ωB97M-V's values with no outer waters were 9.3 powers of ten off on average (185% of their mean size), with a mean error of +9.3. The other methods' average misses were: PBE0-D3(BJ) 10.0, r²SCAN-D4 10.1, LC-ωPBE-D3(BJ) 10.4, CCSD(T) 9.1 (on 188). Between like-charged cases that differ only in the ion or the ligand, the 2741 changes were off by 121% of their measured mean size, and 93% of the 1754 of a power of ten or more had the right sign. Within one oxidation state, the 2708 changes were off by 120% of their measured mean size, and 93% of the 1736 of a power of ten or more had the right sign. The check of ωB97M-V, whose marks were 2 powers of ten, 50% and 85%, was missed."], "members": [{"member": "1-hydroxyethane-1,1-diphosphonate, as C₂H₄O₇P₂⁴⁻", "note": "[Mn(H₂O)₆]²⁺ + C₂H₄O₇P₂⁴⁻ ⇌ [Mn(C₂H₄O₇P₂)(H₂O)₄]²⁻ + 2 H₂O.", "ωB97M-V": 27.4, "PBE0-D3(BJ)": 29.2, "r²SCAN-D4": 29.2, "LC-ωPBE-D3(BJ)": 28.7}, {"member": "ethylenediaminetetraacetate, as C₁₀H₁₂N₂O₈⁴⁻", "note": "[Mn(H₂O)₆]²⁺ + C₁₀H₁₂N₂O₈⁴⁻ ⇌ [Mn(C₁₀H₁₂N₂O₈)(H₂O)]²⁻ + 5 H₂O.", "ωB97M-V": 40.9, "PBE0-D3(BJ)": 40.6, "r²SCAN-D4": 40.4, "LC-ωPBE-D3(BJ)": 43.4}], "agreement": {"margin": 0.5, "all methods": {"on_each_member's_sign": {"agree": 2, "disagree": 0}, "on_each_pair's_order": {"agree": 1, "disagree": 0}}, "PBE0-D3(BJ) against ωB97M-V": {"on_each_member's_sign": {"agree": 2, "disagree": 0}, "on_each_pair's_order": {"agree": 1, "disagree": 0}, "mean_difference": 0.75, "mean_absolute_difference_as_percent_of_the_mean_size": 3.1, "mean_absolute_difference_in_changes_between_members_as_percent_of_their_mean_size": 15.6}, "r²SCAN-D4 against ωB97M-V": {"on_each_member's_sign": {"agree": 2, "disagree": 0}, "on_each_pair's_order": {"agree": 1, "disagree": 0}, "mean_difference": 0.65, "mean_absolute_difference_as_percent_of_the_mean_size": 3.4, "mean_absolute_difference_in_changes_between_members_as_percent_of_their_mean_size": 17.0}, "LC-ωPBE-D3(BJ) against ωB97M-V": {"on_each_member's_sign": {"agree": 2, "disagree": 0}, "on_each_pair's_order": {"agree": 1, "disagree": 0}, "mean_difference": 1.9, "mean_absolute_difference_as_percent_of_the_mean_size": 5.6, "mean_absolute_difference_in_changes_between_members_as_percent_of_their_mean_size": 8.9}}}, {"quantity": "the product's shortest bond from the centre to that ligand, in Å", "methods_and_checks": ["B3LYP-D4 in C-PCM water, with no outer waters. Each species' form was chosen by ωB97M-V, allowing for outer waters, and so needn't be its lowest without them, or in another method."], "members": [{"member": "1-hydroxyethane-1,1-diphosphonate, as C₂H₄O₇P₂⁴⁻", "note": "In [Mn(C₂H₄O₇P₂)(H₂O)₄]²⁻.", "B3LYP-D4": 2.12}, {"member": "ethylenediaminetetraacetate, as C₁₀H₁₂N₂O₈⁴⁻", "note": "In [Mn(C₁₀H₁₂N₂O₈)(H₂O)]²⁻.", "B3LYP-D4": 2.157}]}]}